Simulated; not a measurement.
{"title": "A matched pair for the selective deposition of HfO₂: HfCp₂Cl₂, with no inhibitor, on W(110) and on Si₃N₄", "precursor": "HfCp₂Cl₂ [dichlorobis(cyclopentadienyl)hafnium]", "series": ["Selective deposition: each precursor, with no inhibitor, on two surfaces. The first is bare W(110), and the second is amorphous Si₃N₄ with 4.3 NH₂ and 4.3 NH per nm²"], "method": "Plane-wave PAW DFT, on periodic slabs. Learned potentials quenched any glass and proposed the poses and paths, and r²SCAN+rVV10 refined the lowest, so it gives the structures, bond lengths and charges. The other functionals' energies are single points on those structures, with hybrids only where the slab has a gap. A lower pose or path may exist, and only a few sorts of first reaction were searched.", "known_errors": "Such calculations failed our test of whether they predict a measured selectivity. A kinetic rule, which we fixed beforehand, turned their energies into a call of growth on one surface, on the other, or with no selectivity. It was right for 22 of 50 published cases (44%), where always saying “no selectivity” is right for 25. Of the 25 selective cases it got 6 and had 3 backwards, and it called 9 of the other 25 selective. Where all the functionals agreed it was right for 19 of 38. On 24 further cases it got 11, as does that same guess. This tests the slabs, the energies and that rule together, and says nothing of any one energy's accuracy. The simpler comparisons of rates that are given here weren't tested themselves, and neither they nor the methods' agreement should be read as a forecast of whether or where a film grows. Each surface is one small, ideal patch, which is taken to stay as it is. A rate is that of the most reactive site that was found, however scarce, so a face with few such sites can seem as reactive as one with many. Steps, grain boundaries, dirt, later reactions, the precursor's decomposition in the gas and the growth of nuclei are left out, so a ratio of first steps' rates isn't a film's selectivity. This method's transition states missed our check against measurements: r²SCAN+rVV10 put 18 of 19, mostly of small molecules on silicon and metals, lower against the gas than experiments do, and was off by 0.38 eV on average (76% of their mean size, or 3.7 decades in a rate at 250 °C), and rev-vdW-DF2 by 0.30 eV (59%). A second check judged r²SCAN+rVV10's mean errors by pass marks that we fixed beforehand. Its measurements are mostly of small molecules, and its desorptions mostly of weakly bound ones, near 200 K. The 55 free-energy barriers to desorption from metals were 22% off, mostly too high, which passes, but is no better than guessing one value for all (rev-vdW-DF2 was 30% off, mostly too low, and misses). Without Au and Ag r²SCAN+rVV10's error is 32%, which would miss. The 31 on bare oxides and graphite were 18% off, which passes (rev-vdW-DF2 was 29% off, and misses). The 20 prefactors of desorption were 1.5 decades off, mostly too high, which only just passes, but is no better than guessing one value for all. The 16 free-energy barriers to a first reaction on metals were 26% off, mostly too low, which misses (rev-vdW-DF2 was 26% off, mostly too low, and misses). The 14 free-energy barriers to a layer's decomposition on metals were 51% off, mostly too high, which misses, and is no better than guessing one value for all (rev-vdW-DF2 was 50% off, and misses). The worst was four times too high, in a perfect layer that left its fragments no free site, and 3 more layers gave no value. The 10 chances that a precursor reacts at a collision were 4.2 decades off, too high in 8, which misses, and is no better than guessing one value for all (rev-vdW-DF2 was 4.0 decades off, too high in 8, and misses). About half of those references are our estimates from the dose that saturates a face, whereas the calculation is for its best site. The 12 chances that H₂ or CH₄ reacts at a collision with a metal were 1.6 decades off, too high in 12, which passes (rev-vdW-DF2 was 1.0 decades off, too high in 10, and passes). The 43 full layers' densities were 27% off, which misses. On metals the outcome was right for 42 of 43 molecules that react on heating, and 18 of 27 that leave whole, which misses. Another 5 of its slowest cases hadn't ended. No rate was checked for a precursor of Mo, Ru or Hf, on a native oxide, or for any precursor on a layer. The Si₃N₄ slab isn't in its lowest form. The values here count from the slab as it was prepared, unless they say otherwise.", "definitions": "Energies are electronic ones, in eV, with no zero-point term. A binding energy, a top and a reaction energy count from the surface and the molecule apart, and are negative where they lie lower. A reaction's top is its highest saddle, or what stands in for one, and its products may lie higher still. Its barrier is that top above the whole molecule's bound state, as it's given. No barrier was searched between that state and the gas or a path's start, so the desorption barrier is taken as the binding's size. A reaction's values are those of the site where its path was followed, and its product may lie lower at another. A table of the fastest reaction's rates takes each method's own fastest at each temperature. A star marks what is bound to the surface, and ·H a molecule or ligand that has taken up a hydrogen.", "rates": {"about": "Rates are by transition-state theory, from each named method's energies on r²SCAN+rVV10's structures, with a value for each temperature. The spread is the range of the methods' logarithms. rev-vdW-DF2 and optB88-vdW are close kin, so their agreement shows little. Gases are ideal, with their translation, rigid rotation, symmetry number and spin. Calculated vibrations are r²SCAN+rVV10's harmonic ones, of the whole molecule and of the surface's light atoms that it engages. A small imaginary one counts as real, and any under 50 cm⁻¹ is raised to that. Estimated vibrations come from a rule of ours, which turns a gas's rigid motions into soft vibrations and is fitted to calculated ones, so their prefactors are only typical ones. On 919 calculated states, most of them outside that fit, it misses the free energy's thermal part by 12% on average (about 13-fold in a rate at 280 °C), and by far more with bulky ligands, so it's shifted to match a like calculated state where there is one. Every site is taken to cover 0.2 nm², to match the calculated one, to ignore its neighbours and to trap each molecule that strikes it while it's empty. Desorption follows from that by detailed balance. “At once” marks a constant over kT/h, about 10¹³ s⁻¹, where this theory fails and no spread is given. A reaction's rate is how fast an unreacted site is converted for good, if that were its only reaction. A product can fall back until its by-product leaves, or until a further step uses it up, which is assumed to take a second. Only the time that a site spends unreacted is counted, so a rate can exceed that step's. A reaction with no barrier, whose product lies below the bound molecule, is taken straight from the gas, with no wait as that molecule, so its rate is an upper limit. An H atom that splits off an arriving molecule on a metal is assumed not to return. The rate includes the wait for a molecule, so it can't exceed the collisions, and methods that all reach that limit may still differ on the barrier. Tunnelling, other conformers and a weakly bound molecule's free gliding are left out, so the spread isn't the whole error. These are single steps on an ideal face, and not rates of growth.", "celsius": [150, 250, 350], "pressures_Pa": {"precursor": 10}}, "surfaces": {"W(110)": {"is": "bare W(110)", "work_function_eV": {"r²SCAN+rVV10": 4.99}}, "Si₃N₄": {"is": "amorphous Si₃N₄ with 4.3 NH₂ and 4.3 NH per nm²", "note": "This is one patch of 1.2 nm² of one glass, whose sites differ from each other and from other patches'. Its top has tetrahedra that share an edge, which may be unusually reactive.", "its_form_here": "These are the values of another form of the surface, 0.02 eV below the prepared one in r²SCAN+rVV10, to which it relaxed once a molecule was taken off.", "slab's_band_edges_from_the_vacuum_eV": {"r²SCAN+rVV10": {"highest_filled": -4.76, "lowest_empty": -0.85}, "HSE06-D3(BJ)": {"highest_filled": -5.39, "lowest_empty": -0.79}}}}, "precursor_on_the_clean_surfaces": {"W(110)": {"cell": "1.13 nm², 64 atoms before the gas, 3×3 k-points and 510 eV", "doubts": ["Some of these results are doubtful; see the notes after them."], "whole_molecule": {"held_by": "4 bonds between its C and the face's W, 4 bonds between its Cl and the face's W, 3 bonds between its Hf and the face's W and 1 bond between its H and the face's W", "shortest_distances_Å": {"its C to the face's W": 2.22, "its Cl to the face's W": 2.51, "its Hf to the face's W": 3.09}, "its_most_stretched_bond": "Hf–C, by 23%", "bader_charge_of_the_bound_molecule_e": -1.36, "binding_energy_eV": {"r²SCAN+rVV10": -2.34, "rev-vdW-DF2": -1.89, "optB88-vdW": -1.59, "spread": "0.75 eV (32%)"}, "vibrations": "calculated", "desorption": {"log10_prefactor_per_second_at_250_C": 18.8, "log10_rate_constant_per_second": {"r²SCAN+rVV10": [-10.9, -5.2, -1.4], "rev-vdW-DF2": [-5.5, -0.9, 2.3], "optB88-vdW": [-2.0, 2.0, 4.7], "spread": [8.9, 7.2, 6.1]}}}, "fastest_reaction_by_r²SCAN+rVV10_at_250_C": {"equation": "HfCp₂Cl₂ → Hf(C₅H₅)₂Cl* + Cl*", "doubts": ["Some of these results are doubtful; see the notes after them."], "sort": "scission of its Hf–Cl bond", "bader_charge_of_the_gas's_atoms_at_its_end_e": -0.89, "reaction_energy_eV": {"r²SCAN+rVV10": -2.8, "rev-vdW-DF2": -2.36, "optB88-vdW": -2.14, "spread": "0.66 eV (24%)"}, "vibrations": "calculated", "notes_on_the_results": {"doubts": ["No barrier was found on the path to its product, so its rate is an upper limit.", "Its reaction energy is that of a lower form of the product, to which no way was calculated."]}}, "other_reactions": [{"equation": "HfCp₂Cl₂ → HfC₁₀H₈Cl* + H* + H* + Cl*, in which further bonds part too", "doubts": ["Some of these results are doubtful; see the notes after them."], "r²SCAN+rVV10": {"top_eV": -2.33, "reaction_energy_eV": -6.07}, "notes_on_the_results": {"doubts": ["One of its bonds parts where no saddle was located, so its saddle is that of another stage.", "Its saddle is very loose, or another motion's.", "Bonds other than its own changed too, and the energies include that.", "Its reaction energy is that of a lower form of the product, to which no way was calculated."]}}], "notes_on_the_results": {"doubts": ["The bound molecule has a bond far longer than in the gas (Hf–C, by 23%), so it's only loosely called whole."]}}, "Si₃N₄": {"cell": "1.16 nm², 105 atoms before the gas, 1×1 k-points and 510 eV", "whole_molecule": {"held_by": "no bond or hydrogen bond, going by distances", "shortest_distances_Å": {"its C to the face's H": 2.35}, "bader_charge_of_the_bound_molecule_e": -0.03, "binding_energy_eV": {"r²SCAN+rVV10": -0.97, "rev-vdW-DF2": -0.85, "optB88-vdW": -1.08, "HSE06-D3(BJ)": -1.12, "ωB97M-V": -1.09, "spread": "0.27 eV (28%)"}, "vibrations": "calculated", "desorption": {"log10_prefactor_per_second_at_250_C": 17.8, "log10_rate_constant_per_second": {"r²SCAN+rVV10": [7.6, 9.6, 10.9], "rev-vdW-DF2": [9.0, 10.7, 11.8], "optB88-vdW": [6.2, 8.4, 9.9], "HSE06-D3(BJ)": [5.7, 8.1, 9.6], "ωB97M-V": [6.2, 8.4, 9.9], "spread": [3.3, 2.6, 2.2]}}}, "fastest_reaction_by_r²SCAN+rVV10_at_250_C": {"equation": "N–H* + HfCp₂Cl₂ → N–Hf(C₅H₅)₂Cl* + HCl", "sort": "exchange of its Cl with the face's N–H", "lengths_at_its_top_Å": {"N–H, parting": 1.49, "Hf–Cl, parting": 2.65, "Hf–N, forming": 2.22}, "barrier_eV": {"r²SCAN+rVV10": 0.95, "rev-vdW-DF2": 0.91, "optB88-vdW": 0.96, "HSE06-D3(BJ)": 0.92, "ωB97M-V": 1.05, "spread": "0.14 eV (15%)"}, "top_eV": {"r²SCAN+rVV10": -0.01, "rev-vdW-DF2": 0.05, "optB88-vdW": -0.13, "HSE06-D3(BJ)": -0.2, "ωB97M-V": -0.04, "spread": "0.25 eV"}, "reaction_energy_with_the_by_product_in_the_gas_eV": {"r²SCAN+rVV10": 0.54, "rev-vdW-DF2": 0.53, "optB88-vdW": 0.36, "HSE06-D3(BJ)": 0.37, "ωB97M-V": 0.43, "spread": "0.18 eV (33%)"}, "vibrations": "calculated", "log10_prefactor_per_second_at_250_C": 11.5, "notes_on_the_results": {"doubts": ["At its path's end the HCl has given its proton to another atom, so its desorption energy includes its forming again."]}}, "other_reactions": [{"equation": "N–H* + HfCp₂Cl₂ → N–Hf(C₅H₅)Cl₂* + CpH", "doubts": ["Some of these results are doubtful; see the notes after them."], "r²SCAN+rVV10": {"top_eV": 0.83, "reaction_energy_with_the_by_product_in_the_gas_eV": 0.75, "the_same_with_the_product_settled_to_a_lower_form_which_the_rates_do_not_use_eV": 0.08}, "notes_on_the_results": {"doubts": ["A stretch of its way has no located saddle, and a higher one may lie there."]}}]}}, "comparison": {"about": "These are calculated steps on ideal slabs, and no forecast of whether or where a film grows, even where the methods agree. A rule that we built on such steps called 22 of 50 published cases of selective deposition rightly (44%), where always saying “no selectivity” gets 25. What follows comes from the same states as the rates above. The precursor's uptake is how often an empty site gains it for at least a second. Where the bound molecule stays that long, every collision is assumed to count, less any that a calculated saddle before that state turns back. Otherwise it's the collisions times the chance of its likeliest reaction that leaves its central atom there. It has a range where a product can fall back or carry that atom off, or where the whole molecule, if it ignored its neighbours, would fill most sites but leaves within a second, as the further step that uses that state up takes a second or no time. Where r²SCAN+rVV10 has a by-product leave within that second, its calculated exit is the further step, and gives no range.", "log10_of_the_precursor's_uptake_on_W(110)_over_that_on_Si₃N₄": {"r²SCAN+rVV10": [7.2, 6.7], "rev-vdW-DF2": [8.1, 7.3, 7.0], "optB88-vdW": [6.1, 5.6, 5.6]}, "at_250_C": "By r²SCAN+rVV10, on W(110) the precursor binds by 2.3 eV and stays, and is assumed to be taken up at every collision, which is an upper limit, as any barrier on its way in is left out. On W(110) its bound state already has a bond far longer than in the gas, and so is partly reacted. On Si₃N₄ the precursor is taken up by reacting (N–H* + HfCp₂Cl₂ → N–Hf(C₅H₅)₂Cl* + HCl), at about 10^-3 s⁻¹. Its calculated uptake is at least tenfold faster on W(110) by all 3 methods."}, "run_times": {"about": "Measured hours of all the calculations that this pair draws on, most of which other records share. A card is a GPU.", "programs": ["dft", "dft", "PET-MAD-S 1.6.0", "simple-dftd3 1.7"], "r²SCAN+rVV10": {"core_hours": 257.04, "card_hours": 0.4}, "rev-vdW-DF2": {"core_hours": 19.29}, "optB88-vdW": {"core_hours": 22.54}, "HSE06-D3(BJ)": {"core_hours": 0.11, "card_hours": 0.06}, "ωB97M-V": {"core_hours": 0.3, "card_hours": 0.11}, "searches, and other runs": {"core_hours": 150.05, "card_hours": 0.09}}}